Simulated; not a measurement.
{"formula": "Pd5SnBi", "space_group": "P4/mmm", "property": "electric field gradients and quadrupole couplings", "method": {"name": "r²SCAN", "program": "our DFT code", "known_error": "In our tests on 74 crystals, 83 quadrupole couplings of various elements lay typically 10% from the measured ones, and within 25% four times in five, though small ones can be far off."}, "notes": ["The gradients are for atoms at rest. Vzz is the tensor's principal value of largest size. A coupling is the size of eQVzz/h, for the isotope's tabulated quadrupole moment Q (Stone, IAEA, INDC(NDS)-0833, 2021, and for Bi arXiv:2503.19488). A site's number counts its element's sites in the structure's order. The gradients are calculated with harder PAW data than usual, which can change the gradients at elements other than Bi by about a tenth.", "Spin–orbit coupling is left out, which can move the gradients at and beside Sn and Bi. In our tests it moved some heavy elements' by next to nothing, and Bi's in Bi₂Se₃ by over half."], "caution": "Some of these results are doubtful; see the notes after them.", "structure": {"cell": {"a": 4.105, "c": 7.475}, "sites": [["Pd", "1a", 0, 0, 0], ["Pd", "4i", 0, 0.5, 0.2748], ["Sn", "1b", 0, 0, 0.5], ["Bi", "1c", 0.5, 0.5, 0]], "relaxed_in": "r²SCAN", "starting_structure": "a calculated one from the Alexandria database"}, "values": {"sites": {"Pd1": {"Vzz_1e21_V_per_m2": -7.53, "asymmetry": 0.0, "isotope": "105Pd", "quadrupole_coupling_size_MHz": 120, "highest_NQR_line_MHz": 36.1}, "Pd2": {"Vzz_1e21_V_per_m2": -4.52, "asymmetry": 0.52, "isotope": "105Pd", "quadrupole_coupling_size_MHz": 72.2, "highest_NQR_line_MHz": 20.7}, "Sn": {"Vzz_1e21_V_per_m2": -5.0, "asymmetry": 0.0}, "Bi": {"Vzz_1e21_V_per_m2": -0.45, "asymmetry": 0.0, "Vzz_axis": "along c", "isotope": "209Bi", "quadrupole_coupling_size_MHz": 4.59, "highest_NQR_line_MHz": 0.766}}}, "ground_state": {"method": "r²SCAN", "program": "our DFT code", "energy_above_hull_meV_per_atom": 67, "magnetic_order": "none"}, "notes_on_the_results": {"notes": ["At Bi, a coarser mesh of k-points changes the gradient by 24%.", "By Löwdin's projections, Bi's p orbital along the axis of Vzz holds 1.06 electrons, and the two across it 1.04 each on average. These counts move charge from anions to cations, so they compare only between sites with like neighbours, and to about 0.03 electron. In our tests an imbalance of under 0.2 electron followed the gradient poorly.", "The gradient at Pd1 and Pd2 is what is left of large parts that cancel. In our repeats of gradients over 0.3 × 10²¹ V/m² that passed our other checks, our DFT code's and VASP's sizes differed by over a quarter at 3 of 36 sites of Pd and 12 of 55 of Pt.", "At Pd1, Pd2 and Sn, a coarser mesh of k-points may change the gradient by up to a quarter, or by 0.04 × 10²¹ V/m² where it is small.", "The remaining notes are on the crystal's structure and ground state.", "Another structure of this formula, one built by analogy with a form of Pd₅SnP, in space group P4/mmm too but with its atoms arranged differently, lies 33 meV per atom below the crystal."]}, "run_times": {"this_property": ["Our DFT code, r²SCAN single point with electric field gradients (7 atoms, 3,150 k-points, 800 eV cutoff): 13 s on 16 vCPUs (AMD EPYC).", "Our DFT code, r²SCAN single point with electric field gradients (7 atoms, 1,452 k-points, 800 eV cutoff): 54 s on 4 vCPUs (Intel Xeon).", "Our DFT code, r²SCAN single point (7 atoms, 720 k-points): 22 s on 4 vCPUs (Intel Xeon).", "Together these used 8.5 vCPU-minutes."]}}